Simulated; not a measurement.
{"series": "Ir adatoms on faces of Ni", "what_changes": "the face", "about": "These values are gathered from the members' own records, and the series may have further members that aren't given here. A pair of members is compared in the methods that have both. The methods disagree on it if two put it in opposite orders, each by more than any stated margin, and it's otherwise too close to tell if one is within that margin. Signs are counted likewise. A percentage is null where the mean size is within the margin. Agreement between methods doesn't show that they're right.", "quantities": [{"quantity": "barrier for hopping, in the easiest direction, in eV", "methods_and_checks": ["Plane-wave PAW in the DFT code. Sites and paths were searched on a learned potential that was corrected to each member's first method, and were converged in every semilocal one, while any hybrid's values are single points. A barrier for hopping is the highest saddle on the lowest route that was found from the adatom's lowest site to a copy of it, less that site's energy. On flat faces, mostly of metals, r²SCAN+rVV10's barriers have a median error of 26% against 87 measurements, which misses our mark of 20%."], "members": [{"member": "Ni(100)", "RPBE": 1.115, "r²SCAN+rVV10": 1.175}, {"member": "Ni(111)", "RPBE": 0.055, "r²SCAN+rVV10": 0.067}], "agreement": {"margin": 0.02, "r²SCAN+rVV10 against RPBE": {"on_each_member's_sign": {"agree": 2, "disagree": 0}, "on_each_pair's_order": {"agree": 1, "disagree": 0}, "mean_difference": 0.036, "mean_absolute_difference_as_percent_of_the_mean_size": 6.2, "mean_absolute_difference_in_changes_between_members_as_percent_of_their_mean_size": 4.5}}}, {"quantity": "adsorption energy, in eV", "methods_and_checks": ["Plane-wave PAW in the DFT code. Sites and paths were searched on a learned potential that was corrected to each member's first method, and were converged in every semilocal one, while any hybrid's values are single points. An adsorption energy is from the clean slab and the free atom, and is negative where the atom binds. Against 26 measured adsorption energies of metal atoms, nearly all on metals, r²SCAN+rVV10's median error is 26% (0.53 eV; always guessing the measured median gives 15%), and it binds too strongly in 21. That misses our mark of 10%."], "members": [{"member": "Ni(100)", "RPBE": -5.272, "r²SCAN+rVV10": -6.236}, {"member": "Ni(111)", "RPBE": -4.507, "r²SCAN+rVV10": -5.223}], "agreement": {"margin": 0.02, "r²SCAN+rVV10 against RPBE": {"on_each_member's_sign": {"agree": 2, "disagree": 0}, "on_each_pair's_order": {"agree": 1, "disagree": 0}, "mean_difference": -0.84, "mean_absolute_difference_as_percent_of_the_mean_size": 17.2, "mean_absolute_difference_in_changes_between_members_as_percent_of_their_mean_size": 32.4}}}]}